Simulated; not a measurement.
{"formula": "MgFeAs2O7", "space_group": "P2_1/c", "property": "band gap", "method": {"name": "HSE06, without phonons or spin–orbit coupling", "program": "dft", "known_error": "In our tests on 44 magnetic insulators of 3d metals, HSE06 missed the measured gap, mostly an edge of absorption, by 0.7 eV on average, and was usually too wide."}, "notes": ["Excitations within a partly filled d shell can absorb light far below this gap.", "Coordinates of k are in the reciprocal axes of the conventional cell.", "The remaining notes are on the crystal's structure and ground state.", "r²SCAN+U can choose the wrong magnetic order, or give one to a crystal that really has none."], "caution": "The crystal's structure or ground state is in some doubt; see the notes after the results.", "structure": {"cell": {"a": 7.255, "b": 8.591, "c": 9.548, "beta": 114.83}, "sites": [["Mg", "4e", 0.2325, 0.067, 0.114], ["Fe", "4e", 0.298, 0.0596, 0.6687], ["As", "4e", 0.0467, 0.7366, 0.7301], ["As", "4e", 0.4783, 0.7296, 0.0365], ["O", "4e", 0.0135, 0.59, 0.6068], ["O", "4e", 0.1381, 0.2504, 0.7096], ["O", "4e", 0.0995, 0.596, 0.1691], ["O", "4e", 0.248, 0.6678, 0.8958], ["O", "4e", 0.3605, 0.2419, 0.5484], ["O", "4e", 0.4486, 0.6003, 0.6112], ["O", "4e", 0.4758, 0.0822, 0.3389]], "relaxed_in": "r²SCAN+U (U = 2.5 eV on Fe)", "starting_structure": "a calculated one from the Materials Project"}, "values": {"band_gap_eV": 2.64, "gap_type": "indirect, but nearly direct", "valence_top_at": "zone-boundary point k = (0, 0.5, 0)", "conduction_bottom_at": "Γ", "least_direct_gap_eV": 2.66, "least_direct_gap_at": "Γ", "sizes_of_the_largest_moments_within_atomic_spheres_μB": {"Fe": 3.37}}, "ground_state": {"method": "r²SCAN+U", "program": "dft", "energy_above_hull_meV_per_atom": 7, "band_gap_eV": 2.02, "magnetic_order": "antiferromagnetic"}, "notes_on_the_results": {"notes": ["The remaining notes are on the crystal's structure and ground state.", "The crystal's relaxation moved far from the starting structure."]}, "run_times": {"this_property": ["HSE06 single point with band energies (44 atoms, 20 k-points, bands at 6 k-points, spin-polarised): 2.3 min on 32 vCPUs (AMD EPYC)."]}}